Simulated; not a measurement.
{"formula": "Li2SmSbS4", "space_group": "P2/m", "property": "effective masses", "method": {"name": "r²SCAN without spin–orbit coupling or phonons, as the bare bands' conductivity masses, averaged over each edge's carriers at 300 K", "program": "Our DFT code and BoltzTraP2 26.3.1", "known_error": "We have no test with 4f electrons in the core, and in our tests against HSE06 with spin–orbit coupling, r²SCAN's mean masses were 8% off for the electrons of 12 semiconductors and 13% off for the holes of nine, which were mostly too light."}, "notes": ["A carrier's mass is the harmonic mean over directions.", "The distance to the next band is the least at one k-point, among the states within 0.1 eV of the edge.", "Spin–orbit coupling on its heavy atoms can change the masses markedly.", "Real 4f levels, which are left out, can lie within the gap, and then take the place of a band edge.", "Coordinates of k are in the reciprocal axes of the conventional cell.", "The remaining notes are on the crystal's structure and ground state.", "Sm is calculated as trivalent, with its 4f electrons held in the core, so their moment and levels are left out. Its PAW file is pslibrary's, regenerated with an added f projector that was set by agreement with VASP.", "Sm's empty 4f level may really lie below the conduction band, and narrow the gap.", "The gap in r²SCAN is typically 20 to 30% too narrow, by our tests.", "The ground state's values with spin–orbit coupling are our DFT code's without it, plus the changes that VASP finds in r²SCAN, since our DFT code can't add it with our PAW files that hold 4f electrons in the core."], "structure": {"cell": {"a": 6.612, "b": 3.941, "c": 6.862, "beta": 110.22}, "sites": [["Li", "1a", 0, 0, 0], ["Li", "1f", 0, 0.5, 0.5], ["Sm", "1e", 0.5, 0.5, 0], ["Sb", "1g", 0.5, 0, 0.5], ["S", "2m", 0.2466, 0, 0.7435], ["S", "2n", 0.2454, 0.5, 0.2514]], "relaxed_in": "r²SCAN", "starting_structure": "a calculated one from the Alexandria database"}, "values": {"electron_mass_mₑ": 0.46, "electron_masses_by_direction_mₑ": {"along b": 0.21, "at 6° from c": 0.68, "at 6° from the normal to the bc plane": 2.4}, "electron_density_of_states_mass_mₑ": 1.2, "effective_density_of_conduction_states_at_300_K_per_cm3": 3.4e+19, "conduction_bottom_at": "zone-boundary point k = (0.5, 0, 0)", "distance_to_the_next_conduction_band_eV": 0.08, "hole_mass_mₑ": 0.37, "hole_masses_by_direction_mₑ": {"at 15° from c": 0.18, "at 15° from the normal to the bc plane": 0.64, "along b": 1.0}, "hole_density_of_states_mass_mₑ": 0.46, "effective_density_of_valence_states_at_300_K_per_cm3": 8e+18, "valence_top_at": "zone-boundary point k = (0, 0.5, 0)", "distance_to_the_next_valence_band_eV": 1.51}, "ground_state": {"method": "r²SCAN", "program": "our DFT code", "energy_above_hull_meV_per_atom": 30, "magnetic_order_without_4f_moments": "none"}, "run_times": {"this_property": ["Our DFT code, r²SCAN single point with band energies (8 atoms, 54 k-points, bands at 99 k-points): 15 s on 4 vCPUs (Intel Xeon).", "Our DFT code, r²SCAN single point with band energies, 4 runs (8 atoms, 54 k-points): from 5 s (bands at 259 k-points) to 25 s (bands at 320 k-points) on 16 vCPUs (Intel Xeon), summing to 43 s.", "BoltzTraP2, band interpolation and Boltzmann transport (8 atoms, 3 bands, 613 irreducible k-points): 6 s on 4 vCPUs (AMD EPYC).", "Together these used 13 vCPU-minutes."]}}